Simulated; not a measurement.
{"formula": "ZrMn4Al", "space_group": "F-43m", "property": "surface energy and work function", "of": {"face": "(1 1 1)", "terminations": ["3 Mn, with Zr at 1.54 Å beneath it as cut", "Al, with Mn at 0.49 Å beneath it as cut"]}, "method": {"name": "r²SCAN on a slab", "program": "dft", "known_error": "In our r²SCAN tests on four faces of Fe and Ni, work functions were 0.25 to 1.0 eV too low, and Fe's mean surface energy matched measurement; other magnets' are untested."}, "notes": ["The slab was started in the crystal's magnetic order, and no other was tried at the face.", "The surface stress is rough: in our test on one face of a metal, it went from 0.8 to 1.9 N/m with the mesh and the thickness.", "The moments are sizes, for each element's outermost atoms, however deep those lie. Each is within a sphere whose radius is about 0.4 of its atom's shortest bond, so a change in that bond at the face changes the value by that alone.", "The cut breaks 27.6 Mn–Al (2.87 to 2.97 Å), 13.8 Mn–Mn (2.45 to 2.53 Å), 13.8 Zr–Mn (2.94 to 2.95 Å) and 4.6 Zr–Al (3.07 Å) bonds per nm², for the two new faces together.", "The slab's two sides differ, so its energy and stress are their means, and any pair of numbers is in the order of the terminations.", "The slab is bare and stoichiometric. A learned potential (PET-OMat) chose its cut and starting positions, from which r²SCAN relaxed it, with its middle held. A reconstruction may have been missed, and no other thickness was tried.", "The remaining notes are on the crystal's structure and ground state.", "r²SCAN can give a metal moments that are too large, or that the real one lacks, and can choose the wrong order."], "caution": "The crystal's structure or ground state is in some doubt; see the notes after the results.", "structure": {"cell": {"a": 7.09}, "sites": [["Zr", "4a", 0, 0, 0], ["Mn", "16e", 0.6235, 0.6235, 0.6235], ["Al", "4c", 0.25, 0.25, 0.25]], "relaxed_in": "r²SCAN", "starting_structure": "a calculated one from the Alexandria database", "slab": {"atoms": 36, "thickness_A": 12.3, "surface_cell": {"a": 5.04, "b": 8.63, "gamma": 90.0}}}, "values": {"mean_surface_energy_J_per_m2": 1.64, "work_function_eV": [4.36, 4.47], "mean_tensile_surface_stress_averaged_over_directions_N_per_m": -0.7, "outer_atoms_move_out_from_slab_middle_A": [{"Mn": {"least": 0.02, "greatest": 0.13}}, {"Al": -0.31}], "moment_within_spheres_of_topmost_atoms_μB": [{"Mn": 3.54}, {"Mn": 3.89}], "their_moment_within_spheres_in_the_crystal_μB": [{"Mn": 2.87}, {"Mn": 2.87}]}, "ground_state": {"method": "r²SCAN", "program": "dft", "energy_above_hull_meV_per_atom": 82, "magnetic_order": "antiferromagnetic"}, "notes_on_the_results": {"notes": ["The remaining notes are on the crystal's structure and ground state.", "In its magnetic order, a distortion strains the crystal by up to 1.3% and shifts atoms by up to 0.04 Å, which is averaged out in the structure that is given."]}, "run_times": {"this_property": ["The learned potential PET-OMat, first guess at the structure, which DFT may not use (12 atoms): 11 s on 4 vCPUs (AMD EPYC).", "The learned potential PET-OMat, screening and relaxations of candidate slabs, 3 runs (at most 96 atoms): from 53 s (1 face) to 1.9 min (7 faces) on 16 vCPUs, summing to 3.8 min.", "r²SCAN relaxation in a fixed cell, 6 runs (spin-polarised, cell with vacuum): from 1.9 min (36 atoms, 48 k-points, 6 steps) to 8.5 min (36 atoms, 48 k-points, 8 steps) on 16 vCPUs, summing to 29 min.", "r²SCAN single point, 11 runs (spin-polarised): from 48 s (12 atoms, 1,210 k-points) to 5.2 min (36 atoms, 88 k-points, cell with vacuum) on 16 vCPUs, summing to 29 min.", "Together these used 17 vCPU-hours.", "These runs were for 6 cuts of its faces together."]}}